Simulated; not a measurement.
{"formula": "Ca3Al2O6", "space_group": "I4/mmm", "property": "phonon spectrum", "method": {"name": "harmonic phonons by finite displacements in r²SCAN", "program": "The DFT code for the forces and phonopy 4.13 for the interpolation, with our own scripts for the force constants and sums", "known_error": "In our tests of r²SCAN on insulators without moments, the highest optical frequency at Γ, without any longitudinal shift, was typically 1.3% from the measured one (91 crystals) and the entropy at 298 K 1.2% (62), with nine in ten within about 6 and 4%, but one soft polar mode was 30% too low."}, "notes": ["The force constants are from frozen waves at 15 distinct wavevectors, on a superlattice that is at least 14 Å across.", "The LO–TO splitting is from Born charges and ε∞ found by perturbation theory with r²SCAN.", "The optical frequencies at Γ are without the shift of the longitudinal modes.", "The sums over the modes are given whether or not the crystal survives to each temperature, and leave out anharmonicity and thermal expansion.", "An instability between the calculated wavevectors could be missed, as could a weak one to a uniform strain.", "The Debye temperature is that of a Debye spectrum with the same mean frequency, and can lie far from the usual one, which rests on the sound waves.", "The dispersion's lines are in the reciprocal axes of the conventional cell, and run from Γ up to the wave that doubles the primitive cell. At ζ = 0 the longitudinal modes have their shift for that direction.", "Wavevectors q are in the reciprocal axes of the conventional cell.", "The remaining notes are on the crystal's structure and ground state.", "The gap in r²SCAN is typically 20 to 30% too narrow, by our tests."], "structure": {"cell": {"a": 3.655, "c": 18.892}, "sites": [["Ca", "2a", 0, 0, 0], ["Ca", "4e", 0, 0, 0.1829], ["Al", "4e", 0, 0, 0.3975], ["O", "4e", 0, 0, 0.3031], ["O", "8g", 0, 0.5, 0.0832]], "relaxed_in": "r²SCAN", "starting_structure": "a calculated one from the Open Quantum Materials Database"}, "values": {"has_imaginary_modes": false, "highest_frequency_cm-1": 825, "optical_frequencies_at_gamma_cm-1": [130, 130, 161, 161, 192, 192, 196, 224, 224, 234, 262, 282, 299, 303, 303, 309, 309, 323, 437, 437, 441, 441, 537, 569, 681, 681, 686, 686, 733, 779], "highest_longitudinal_frequency_at_gamma_cm-1": 825, "frequencies_at_zone_boundary_cm-1": {"q = (0, 0, 1)": [80, 80, 83, 83, 147, 157, 168, 168, 180, 180, 195, 249, 249, 282, 282, 283, 298, 318, 318, 349, 371, 438, 438, 441, 441, 576, 584, 681, 681, 686, 686, 779, 825], "q = (1/2, 1/2, 0)": [115, 145, 152, 161, 164, 169, 172, 179, 198, 216, 218, 236, 247, 258, 267, 365, 389, 390, 394, 403, 405, 408, 420, 531, 535, 560, 563, 567, 592, 693, 694, 775, 784], "q = (1/2, 0, 1/2)": [121, 153, 153, 157, 186, 197, 203, 212, 215, 232, 235, 237, 276, 286, 302, 363, 365, 397, 401, 409, 432, 435, 437, 472, 499, 589, 629, 659, 665, 667, 671, 729, 747]}, "dispersion_cm-1": {"(ζ, 0, 0)": {"ζ = 0": [0, 0, 0, 130, 130, 161, 187, 192, 192, 196, 224, 234, 262, 278, 282, 299, 303, 309, 309, 317, 323, 437, 441, 441, 537, 569, 571, 681, 681, 686, 733, 779, 786], "ζ = 1/2": [120, 153, 153, 162, 177, 192, 209, 212, 229, 230, 232, 235, 272, 282, 308, 363, 365, 396, 401, 409, 432, 435, 437, 472, 499, 588, 629, 659, 665, 666, 672, 729, 747], "ζ = 1": [80, 80, 83, 83, 147, 157, 168, 168, 180, 180, 195, 249, 249, 282, 282, 283, 298, 318, 318, 349, 371, 438, 438, 441, 441, 576, 584, 681, 681, 686, 686, 779, 825]}, "(ζ, ζ, 0)": {"ζ = 0": [0, 0, 0, 130, 130, 161, 187, 192, 192, 196, 224, 234, 262, 278, 282, 299, 303, 309, 309, 317, 323, 437, 441, 441, 537, 569, 571, 681, 681, 686, 733, 779, 786], "ζ = 1/4": [97, 138, 155, 158, 163, 167, 175, 194, 201, 217, 242, 251, 254, 295, 301, 302, 343, 348, 349, 421, 424, 472, 480, 482, 515, 548, 575, 581, 602, 686, 721, 775, 801], "ζ = 1/2": [115, 145, 152, 161, 164, 169, 172, 179, 198, 216, 218, 236, 247, 258, 267, 365, 389, 390, 394, 403, 405, 408, 420, 531, 535, 560, 563, 567, 592, 693, 694, 775, 784]}, "(0, 0, ζ)": {"ζ = 0": [0, 0, 0, 130, 130, 161, 161, 192, 192, 196, 224, 224, 262, 282, 298, 299, 303, 303, 309, 309, 383, 437, 437, 441, 441, 569, 592, 681, 681, 686, 686, 779, 825], "ζ = 1/2": [42, 42, 77, 115, 115, 164, 164, 185, 185, 196, 218, 236, 236, 282, 292, 292, 298, 315, 315, 328, 379, 438, 438, 441, 441, 572, 589, 681, 681, 686, 686, 779, 825], "ζ = 1": [80, 80, 83, 83, 147, 157, 168, 168, 180, 180, 195, 249, 249, 282, 282, 283, 298, 318, 318, 349, 371, 438, 438, 441, 441, 576, 584, 681, 681, 686, 686, 779, 825]}}, "density_of_states": {"bin_width_cm-1": 50, "percent_of_modes": [0, 1, 6, 16, 10, 10, 7, 7, 6, 7, 5, 5, 3, 6, 3, 4, 1]}, "mean_frequency_cm-1": 377, "mean_frequency_by_element_cm-1": {"Ca": 222, "Al": 458, "O": 428}, "debye_temperature_of_the_mean_frequency_K": 724, "widest_gap_cm-1": 0, "zero_point_energy_meV_per_atom": 70.1, "vibrational_free_energy_meV_per_atom": {"50 K": 70, "100 K": 69, "200 K": 62, "298 K": 48, "600 K": -32, "1000 K": -192}, "vibrational_entropy_J_per_K_mol_atoms": {"50 K": 0.5, "100 K": 3.3, "200 K": 10.7, "298 K": 17.4, "600 K": 32.2, "1000 K": 44.3}, "isochoric_heat_capacity_J_per_K_mol_atoms": {"50 K": 1.8, "100 K": 6.9, "200 K": 14.6, "298 K": 18.7, "600 K": 23.0, "1000 K": 24.2}, "isochoric_specific_heat_at_298_K_J_per_g_K": 0.761, "mean_on_site_force_constant_N_per_m": {"Ca": 136, "Al": 379, "O": 211}, "rms_displacement_along_one_axis_at_298_K_Å": {"Ca": 0.076, "Al": 0.06, "O": 0.085}, "rms_displacement_along_one_axis_at_0_K_Å": {"Ca": 0.047, "Al": 0.042, "O": 0.058}, "rms_displacement_by_axis_at_298_K_Å": {"Ca": {"c": 0.07, "perpendicular to c": 0.079}, "Al": {"c": 0.06, "perpendicular to c": 0.06}, "O": {"c": 0.09, "perpendicular to c": 0.082}}}, "measured": ["Measured on Ca3Al2O6 (Pa-3): heat capacity 50.16 cal/(mol K) (298 K).", "Measured on Ca3Al2O6 (Pa-3): heat capacity 209.7 J/(mol K) (298.15 K).", "Measured on Ca3Al2O6 (Pa-3): standard entropy 49.1 cal/(mol K), or 18.7 J/(K·mol of atoms) (298 K).", "Measured on Ca3Al2O6 (Pa-3): standard entropy 205 J/(mol K) (298 K).", "Measured on Ca3Al2O6 (Pa-3): standard entropy 49.1 cal/(mol K) (298 K)."], "ground_state": {"method": "r²SCAN", "program": "dft", "energy_above_hull_meV_per_atom": 42, "magnetic_order": "none"}, "notes_on_the_results": {"notes": ["The zone's boundary is listed only where a wave doubles the cell. The softest mode there has 54% of its kinetic energy on Ca, 28% on O and 18% on Al, and moves the atoms mostly perpendicular to c. Ca moves furthest.", "The spectrum has no gap wider than 6 cm⁻¹."]}, "run_times": {"this_property": ["r²SCAN single point (11 atoms, 256 k-points): 11 s on 4 vCPUs (AMD EPYC).", "r²SCAN single point, 45 runs: from 7 s (11 atoms, 256 k-points) to 68 s (44 atoms, 64 k-points) on 16 vCPUs, summing to 17 min.", "r²SCAN single point, 64 runs: from 9 s (22 atoms, 128 k-points) to 2.9 min (88 atoms, 32 k-points) on 16 vCPUs, summing to 50 min.", "r²SCAN DFPT permittivity and Born charges with their ground state (11 atoms, 100 k-points, further k-points of its own for the field's response): 18 s on 4 vCPUs (Intel Xeon 6975P-C).", "phonopy, phonon spectrum and thermal properties from given force constants (11 atoms): 9 s on 4 vCPUs (Intel Xeon).", "phonopy, phonon density of states from given force constants (11 atoms): 4 s on 4 vCPUs (Intel Xeon).", "phonopy, phonon dispersion from given force constants (11 atoms): 2 s on 4 vCPUs (Intel Xeon).", "Together these used 18 vCPU-hours."]}}